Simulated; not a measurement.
{"formula": "TiNb4Mo", "space_group": "P-3m1", "property": "orbital make-up of the electronic states", "method": {"name": "r²SCAN, with Löwdin's projections of the states", "program": "our DFT code", "known_error": "In our tests on 61 crystals, our DFT code and VASP agreed within 0.05 eV on a centre and 1 point on a share nine times in ten, but another choice of orbitals often changes a share by 10 to 60% of itself, and typically moves a centre by 0.1 eV, or by 0.3 for an early metal's d and 0.7 for a metal's p."}, "notes": ["Our DFT code projects the states on free atoms' orbitals, made orthogonal by Löwdin's method, and our own script averages over energy, so counts and shares are approximate.", "A shell's centre is the mean energy of the middle 80% of its filled states, over all its element's atoms, and its marks are the means around their 10% and 90% points. Its count includes its share of the bonds, so a formally empty shell has one too.", "Energies are from the Fermi level, and states are counted down to −17 eV. A shell may have gaps between its marks, so its centre is a mean and needn't be a level. Weight in a distant band can pull a mark far out, and the centre too.", "Densities of states are of both spins, and are converged to about 5%, except beside narrow peaks and in dips. Those at the Fermi level are averaged over about 0.1 eV, so beside a steep edge they take in its tail.", "The rest of the states lies in shells that aren't named, such as most elements' outer s, or in no orbital, as between the atoms. Most metals' empty p shells aren't projected on, so their neighbours' counts and shares take in part of that weight."], "values": {"filled_shells": {"Ti 3d": {"electrons_per_atom": 2.7, "centre_eV": -1.3, "lower_mark_eV": -3.0, "upper_mark_eV": -0.2}, "Nb 4d": {"electrons_per_atom": 4.3, "centre_eV": -1.74, "lower_mark_eV": -3.4, "upper_mark_eV": -0.3}, "Mo 4d": {"electrons_per_atom": 5.3, "centre_eV": -1.77, "lower_mark_eV": -3.3, "upper_mark_eV": -0.4}}, "states_at_the_fermi_level_per_eV_per_atom": 1.3, "mean_states_per_eV_per_atom_in_ranges_from_the_fermi_level": {"−1.5 to 0 eV": 1.41, "−0.3 to 0 eV": 1.41, "0 to 0.3 eV": 1.16, "0 to 1.5 eV": 0.69}, "shares_at_the_fermi_level_percent": {"Nb 4d": 54, "Ti 3d": 20, "Mo 4d": 12, "the rest": 15}, "states_at_the_fermi_level_per_eV_per_atom_of_its_element": {"Ti 3d": 1.52, "Nb 4d": 1.06, "Mo 4d": 0.91}}, "structure": {"cell": {"a": 4.678, "c": 5.481}, "sites": [["Ti", "1a", 0, 0, 0], ["Nb", "2d", "1/3", "2/3", 0.1655], ["Nb", "2d", "1/3", "2/3", 0.6684], ["Mo", "1b", 0, 0, 0.5]], "relaxed_in": "r²SCAN", "starting_structure": "a calculated one from the Alexandria database"}, "ground_state": {"method": "r²SCAN", "program": "our DFT code", "energy_above_hull_meV_per_atom": 48, "magnetic_order": "none"}, "notes_on_the_results": {"notes": ["Within 1.5 eV of the Fermi level the density of states, per eV and atom and averaged over about 0.1 eV, is highest (1.68) at −0.45 eV. It stays above half of that from −1.93 to +0.42 eV, which reaches beyond those 1.5 eV. Within 1.5 eV of the Fermi level it is lowest (0.39) at +1.00 eV."]}, "run_times": {"this_property": ["Our DFT code, r²SCAN single point with density of states (6 atoms, 567 k-points, 3,072-point k-mesh for the density of states): 12 s on 16 vCPUs (AMD EPYC)."]}}